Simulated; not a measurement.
{"formula": "CuGaI2Br2", "space_group": "P1", "property": "band gap", "method": {"name": "HSE06, without phonons or spin–orbit coupling, but for the values that name the coupling", "program": "dft", "known_error": "In our tests on 80 compounds of Cu or Ag, HSE06 missed the measured gap by 0.35 eV on average, and was usually too narrow."}, "notes": ["The change that spin–orbit coupling makes to the gap is from HSE06 made self-consistent with it.", "The remaining notes are on the crystal's structure and ground state.", "r²SCAN binds monovalent Cu in halides too weakly against divalent Cu and the metal, by 0.3 to 0.5 eV for each Cu atom in our tests against measurement. So it makes the real CuCl, CuBr and CuI unstable, and halides with less Cu too stable."], "values": {"band_gap_eV": 3.15, "gap_type": "direct", "valence_top_at": "Γ", "conduction_bottom_at": "Γ", "least_direct_gap_eV": 3.15, "band_gap_with_spin_orbit_eV": 2.98, "least_direct_gap_with_spin_orbit_eV": 2.98}, "structure": {"cell": {"a": 5.846, "b": 5.867, "c": 6.816, "alpha": 114.3, "beta": 113.63, "gamma": 90.45}, "sites": [["Cu", "1a", 0, 0, 0], ["Ga", "1a", 0.7553, 0.2359, 0.5004], ["I", "1a", 0.138, 0.6125, 0.7552], ["I", "1a", 0.3856, 0.3739, 0.2442], ["Br", "1a", 0.6378, 0.1209, 0.7476], ["Br", "1a", 0.8658, 0.8814, 0.2507]], "relaxed_in": "r²SCAN+rVV10", "starting_structure": "a calculated one from the Open Quantum Materials Database"}, "ground_state": {"method": "r²SCAN+rVV10", "program": "dft", "energy_above_hull_meV_per_atom": 6, "band_gap_eV": 2.12, "band_gap_with_spin_orbit_eV": 2.04, "magnetic_order": "none"}, "run_times": {"this_property": ["HSE06 single point with band energies (6 atoms, 4×4×4 k-mesh, bands at 1 k-point): 25 s on 16 vCPUs (Intel Xeon).", "HSE06 single point (6 atoms, 3×3×3 k-mesh): 12 s on 16 vCPUs (Intel Xeon).", "HSE06+SOC single point (6 atoms, 3×3×3 k-mesh): 65 s on 16 vCPUs (Intel Xeon).", "Together these used 27 vCPU-minutes."]}}